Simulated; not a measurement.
{"formula": "Mn2GaCr3Se8", "space_group": "R-3m", "property": "a calculation that gave no result", "of": {"calculation": "a slab", "settings": {"faces": 3, "most_electrons": 3000, "hybrid_electrons": 1200, "states": true, "thickness": 12, "hybrid": true}, "face": "(0 1 -1 5)", "cut": "1 of 3"}, "method": {"name": "a slab, for the crystal as relaxed in r²SCAN", "program": "dft"}, "notes": ["Those differ slightly, which adds to the error of any difference between the runs, and can by itself fail a check.", "The remaining notes are on the crystal's structure and ground state.", "r²SCAN can choose the wrong magnetic order, or give one to a crystal that really has none."], "caution": "The crystal's structure or ground state is in some doubt; see the notes after the results.", "structure": {"cell": {"a": 7.552, "c": 18.51}, "sites": [["Mn", "6c", 0, 0, 0.3757], ["Ga", "3a", 0, 0, 0], ["Cr", "9d", 0.5, 0, 0.5], ["Se", "6c", 0, 0, 0.2387], ["Se", "18h", 0.1536, 0.8464, 0.0881]], "relaxed_in": "r²SCAN", "starting_structure": "a calculated one, made by putting other elements into a structure from the Materials Project or the Crystallography Open Database and relaxing it with the learned potential PET-OMat"}, "ground_state": {"method": "r²SCAN", "program": "dft", "energy_above_hull_meV_per_atom": 32, "magnetic_order": "antiferromagnetic"}, "notes_on_the_results": {"notes": ["The slab of (0 1 -1 5) gave no values. A run needed more time or memory than it was given.", "The remaining notes are on the crystal's structure and ground state.", "Without a U, the gap in r²SCAN of a compound with moments on an open d shell can be several times too narrow."]}, "run_times": {"this_calculation": ["The learned potential PET-OMat, first guess at the structure, which DFT may not use (28 atoms): 10 s on 4 vCPUs (AMD EPYC).", "The learned potential PET-OMat, screening and relaxations of candidate slabs, 6 runs: from 9 s (at most 96 atoms) to 4.8 min (at most 96 atoms, 7 faces) on 16 vCPUs, summing to 16 min.", "r²SCAN relaxation in a fixed cell (56 atoms, 6 k-points, spin-polarised, cell with vacuum, 6 steps): 11 s on one H100 GPU.", "r²SCAN single point, 2 runs (spin-polarised): 6 s (56 atoms, 12 k-points, cell with vacuum) and 8 s (28 atoms, 416 k-points) on one H100 GPU.", "r²SCAN single point, 2 runs (spin-polarised): 59 s (56 atoms, 36 k-points) and 2.0 min (28 atoms, 504 k-points) on 16 vCPUs (AMD EPYC).", "r²SCAN relaxation in a fixed cell, 5 runs (spin-polarised, cell with vacuum): from 2.6 min (84 atoms, 4 k-points, 7 steps) to 16 min (112 atoms, 3 k-points, 8 steps) on 16 vCPUs, summing to 41 min.", "r²SCAN relaxation in a fixed cell, 2 runs (10 k-points, spin-polarised, cell with vacuum): 19 min (112 atoms, 5 steps) and 25 min (168 atoms, 6 steps) on 32 vCPUs (Intel Xeon).", "r²SCAN single point, 5 runs (spin-polarised, cell with vacuum): from 8.9 min (168 atoms, 8 k-points) to 20 min (168 atoms, 24 k-points) on 32 vCPUs (Intel Xeon), summing to 69 min.", "r²SCAN single point, 9 runs (spin-polarised): from 23 s (28 atoms, 81 k-points) to 4.7 min (140 atoms, 9 k-points, cell with vacuum) on 16 vCPUs, summing to 22 min.", "HSE06 single point with band energies (28 atoms, 16 k-points, bands at 2 k-points, spin-polarised): 69 s on 32 vCPUs (AMD EPYC).", "PBEsol+U single point, 6 runs (28 atoms, 4 k-points, spin-polarised): 11 to 31 s each on 4 vCPUs, summing to 1.7 min.", "PBEsol+U search for the lowest filling of the orbitals (28 atoms, 4 k-points, spin-polarised, light settings): 7 s on 4 vCPUs (AMD EPYC 9R05).", "HSE06 single point with band energies (28 atoms, 16 k-points, bands at 2 k-points, spin-polarised): 3.0 min on 32 vCPUs (AMD EPYC).", "r²SCAN single point with band energies (28 atoms, 16 k-points, bands at 1 k-point, spin-polarised): 32 s on 4 vCPUs (Intel Xeon).", "r²SCAN single point with band energies, 2 runs (spin-polarised): 11 s (28 atoms, 32 k-points, bands at 1 k-point) and 20 min (140 atoms, 9 k-points, bands at 14 k-points, cell with vacuum) on 16 vCPUs (AMD EPYC).", "HSE06 single point (56 atoms, 6 k-points, spin-polarised, cell with vacuum): 47 min on 16 vCPUs (Intel Xeon).", "r²SCAN single point, out of memory, 2 runs (168 atoms, 24 k-points, spin-polarised, cell with vacuum): 11 to 14 s each on 16 vCPUs (AMD EPYC).", "Together these used 103 vCPU-hours and 26 s of an H100."]}}